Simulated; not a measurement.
{"formula": "KMgF3", "space_group": "Pm-3m", "property": "the thermal expansion, the Grüneisen parameter, and the volume and bulk modulus when warm", "method": {"name": "quasi-harmonic phonons, starting from the crystal as relaxed in r²SCAN", "program": "The DFT code; the learned potential PET-OMAD; the learned potential PET-MAD; the learned potential PET-OMat", "settings": {"functional": "r2SCAN", "axes": false}, "run_in": "r²SCAN", "by_quantity": ["bulk modulus: r²SCAN, Reuss's bound at 300 K", "Grüneisen parameter, linear thermal expansion: r²SCAN, quasi-harmonic to first order, at 300 K", "heat capacity: r²SCAN, quasi-harmonic to first order, at constant pressure, with the electrons' part, if any, at 300 K"], "in_general": "Phonons at a few wavevectors are calculated with the crystal pulled and pushed, after relaxing it in the chosen functional. Grüneisen's relation gives the expansion, at the volume of 0 K. Further anharmonicity and magnetic disorder are left out. For 50 simple crystals at 300 K, PBEsol and r²SCAN were typically 5–10% off measurement, and one time in ten a quarter off (Adachi, 2009; Corruccini and Gniewek, 1961; others). The DFT code gives the forces and stresses. Our own scripts take the compliance and the phonons by finite differences, and sum over the modes. Learned potentials, on structures that they relaxed, usually guide the choice of wavevectors and swelling.", "caveats": ["Learned potentials only chose its wavevectors and screened its stability.", "Here the full approximation takes each frequency as a straight line in the strain. In our test on seven cubic crystals, a fifth to a third of its rise over the first-order value came from that simplification.", "This first-order formula was chosen here over the full quasi-harmonic one because it matched measured expansions better, and this crystal may have been among those compared."]}, "caution": "Some of these results are doubtful; see the notes after them.", "values": {"mean_linear_thermal_expansion_at_300_K_by_r²SCAN_in_10⁻⁶/K": 18.2, "mean_linear_thermal_expansion_from_300_to_1000_K_by_r²SCAN_in_10⁻⁶/K": null, "mean_Grüneisen_parameter_at_300_K_by_r²SCAN": 1.45, "thermal_pressure_coefficient_at_300_K_by_r²SCAN_in_MPa/K": 4.06, "Reuss_bulk_modulus_at_300_K_by_r²SCAN_in_GPa": "71.7 (and 78.0 at 0 K without vibrations)", "heat_capacity_at_constant_pressure_at_300_K_by_r²SCAN_in_J/(K·mol_of_atoms)": 22.0, "volume_at_300_K_with_vibrations_by_r²SCAN_in_Å³_per_atom": "12.9 (and 12.62 without them)", "mean_linear_thermal_expansion_at_300_K_in_the_full_quasi-harmonic_approximation_by_r²SCAN_in_10⁻⁶/K": 19.8, "share_of_the_positive_part_of_the_expansion_at_300_K_that_modes_with_a_negative_Grüneisen_parameter_cancel_by_r²SCAN_in_%": 0}, "structure": {"cell": {"a": 3.981}, "sites": [["K", "1a", 0, 0, 0], ["Mg", "1b", 0.5, 0.5, 0.5], ["F", "3c", 0, 0.5, 0.5]], "relaxed_in": "r²SCAN", "starting_structure": "a measured one from the Crystallography Open Database"}, "notes_on_the_results": {"notes": ["Thermal expansion, quasi-harmonic to first order, in the DFT code with r²SCAN. The phonons are frozen waves at 2 special wavevectors, in supercells of up to 20 atoms, with the crystal pulled and pushed by up to 0.8%. The wavevectors were chosen by the learned potentials PET-OMAD and PET-MAD, which give 19.4 and 17.0 × 10⁻⁶/K for the mean coefficient, on structures that the potentials relaxed and DFT didn't. In our tests such a set typically missed a denser one's mean coefficient by 1%, and one time in ten by 4%.", "At 300 K the mean linear coefficient is 18.2 × 10⁻⁶/K. The mean coefficient is 9.1 at 100 K, 15.5 at 200 K, 19.4 at 400 K, 20.0 at 500 K and 20.6 at 700 K. By 1000 K its mean length has changed by over 1.7%, beyond which this first-order theory isn't trusted. At face value, and if the crystal stays solid, it gives 20.9 at 1000 K, 21.0 at 1300 K and an average of 20.2 from 300 to 1000 K, which isn't counted as a result. The modes and the stiffness are kept as at 0 K, so a real crystal's coefficient usually rises further when hot.", "At 300 K the coefficient is the mean Grüneisen parameter, 1.45, times the heat capacity, 2.80 J/(K cm³), over three times the bulk modulus, 74.6 GPa by Reuss's bound, all at the volume that zero-point motion gives at 0 K. The first two multiply to the thermal pressure coefficient, by which the pressure rises at fixed volume: 4.06 MPa/K. The full quasi-harmonic approximation, which lets the crystal soften as it swells, gives 19.8 × 10⁻⁶/K, and in insulators tends to overshoot. Here the full approximation takes each frequency as a straight line in the strain. In our test on seven cubic crystals, a fifth to a third of its rise over the first-order value came from that simplification.", "The lowest third of the modes, at 135 cm⁻¹ on average and with 53% of their kinetic energy on K, have a Grüneisen parameter of 1.65, and add 7.7 × 10⁻⁶/K to the mean coefficient. For the middle third (232 cm⁻¹, 79% on F) those are 1.13 and 4.9, and for the highest (418 cm⁻¹, 60% on F) 1.59 and 5.5. In our test, a finer set of wavevectors typically moved such a parameter by under 0.1, but by up to 0.4, and a frequency by up to 6%. No mode at these wavevectors has a negative Grüneisen parameter.", "Zero-point motion changes the static crystal's volume by +1.20%, and warming to 300 K by a further +1.01%, which makes 12.90 Å³ per atom. That takes the bulk modulus from the static crystal's 78.0 GPa to 71.7. The heat capacity at 300 K is 21.5 J/(K·mol of atoms) at constant volume, and 22.0 at constant pressure.", "The calculated modes' frequencies follow, in cm⁻¹ at the volume of 0 K, with each one's Grüneisen parameter under an even pressure in brackets. At q = (1/4, 1/4, 0), which stands for 50.0% of the zone: 100 (1.84), 106 (1.25), 146 (1.91), 156 (1.93), 159 (1.73), 184 (1.51), 193 (1.53), 203 (0.89), 240 (1.07), 274 (0.34), 333 (0.60), 369 (0.73), 426 (2.46), 460 (2.47), 529 (1.60). At q = (1/2, 1/4, 1/4), which stands for 50.0% of the zone: 129 (2.07), 132 (1.27), 141 (1.51), 143 (2.06), 144 (1.31), 149 (1.38), 230 (1.33), 263 (0.86), 273 (1.14), 303 (0.82), 324 (0.76), 380 (2.38), 422 (1.03), 424 (2.47), 512 (1.69). Here q is in the reciprocal axes of the conventional cell.", "In DFT the crystal is stable at the wavevectors that were calculated, near the volume that zero-point motion gives it, and hasn't been tested elsewhere. It is stable throughout the zone in the learned potentials PET-OMAD, PET-MAD and PET-OMat, on structures that the potentials relaxed and DFT didn't. Left out are defects, melting and other changes of phase, and any anharmonicity beyond the modes' shift with strain."], "on_the_method": {"caveats": ["The wavevectors were chosen by the learned potentials PET-OMAD and PET-MAD, which give 19.4 and 17.0 × 10⁻⁶/K for the mean coefficient, on structures that the potentials relaxed and DFT didn't. In our tests such a set typically missed a denser one's mean coefficient by 1%, and one time in ten by 4%.", "For the middle third (232 cm⁻¹, 79% on F) those are 1.13 and 4.9, and for the highest (418 cm⁻¹, 60% on F) 1.59 and 5.5. In our test, a finer set of wavevectors typically moved such a parameter by under 0.1, but by up to 0.4, and a frequency by up to 6%."]}}, "run_times": {"this_calculation": ["The learned potential PET-OMAD, relaxation, and quasi-harmonic phonons in supercells (5-atom unit cell): 38 s on 4 vCPUs (Intel Xeon).", "The learned potential PET-MAD, relaxation, and quasi-harmonic phonons in supercells (5-atom unit cell): 52 s on 4 vCPUs (Intel Xeon).", "The learned potential PET-OMat, relaxation, and quasi-harmonic phonons in supercells (5-atom unit cell): 37 s on 4 vCPUs (Intel Xeon).", "r²SCAN single point, 18 runs: from 2 s (5 atoms, 500 k-points) to 21 s (20 atoms, 36 k-points) on 4 vCPUs (AMD EPYC), summing to 3.9 min.", "Together these used 24 vCPU-minutes."]}}